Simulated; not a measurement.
{"material": "amorphous Y₀.₇Zr₀.₃O₁.₆₅ on Si", "family": "amorphous insulators on silicon, germanium and other cubic channels", "design": {"channel": "Si", "host": "Y", "guest": "Zr", "share": 0.3, "nitrogen": 0}, "what": "one periodic stack of amorphous Y₀.₇Zr₀.₃O₁.₆₅ and Si(001), with two interfaces", "formula": "Y28Zr12O82Si88", "method": "A stack is periodic, with two abrupt interfaces on Si(001), and has no native oxide, interlayer, hydrogen or fixed charge. The insulator has just enough extra anions to take the electrons of the faces' cut bonds. The insulator was melted and quenched between the faces by the learned potential PET-MAD, with every mass set to 25 u, under restraints that keep the channel whole, its back bonds free of anions, the anions apart and the film unpolarised. Then r²SCAN relaxed it for up to about eight steps at one k-point, with the channel's inner planes held, and lined up the two sides by the potentials at their atoms. The insulator's edges are medians over 6 cells of the glass alone, which PET-MAD quenched and r²SCAN relaxed. They are from PBE0 with 1/ε∞ of exact exchange, in one snapshot of PET-MAD's zero-point and 300 K vibrations. The channel's edges are HSE06's at r²SCAN's lattice, with the valence edge raised as spin–orbit coupling raises r²SCAN's. The code is our DFT code, but for the channel's lattice and spin–orbit shift and the glass's ε∞, which are VASP's.", "check_against_measurements": {"summary": "This method failed its check, against internal photoemission from one group on 12 channels and photoemission from seven groups on silicon. Between channels, a change in the insulator's conduction edge over the channel's valence edge was 0.68 eV off (root mean square), where 0.5 was allowed and predicting no change gives 0.70. A change of insulator was 0.69 eV off for electrons, against 0.64, and 0.87 for holes, against 0.92. Without silica, both were about twice as far off as predicting no change. Against internal photoemission, the conduction edges of insulators other than silica lay 0.5 eV too low on silicon, on average, and 0.5 eV too high on germanium. Barriers for holes were 0.7 eV too high on average, and Al₂O₃'s and HfO₂'s on silicon 0.9 to 2.3 eV too high. Nine of the alloy channels weren't compared, SiGe among them. The channel's gap, which the barrier for electrons subtracts, is unchecked, as are the density, the permittivity and the bonds.", "properties": {}}, "caveats": ["The potential feels no long-range field, and it sets where the ions near the interface end up, and so the interface's dipole. Melting eight pairs again in r²SCAN moved their mean barriers by up to 0.7 eV, and the standard errors leave that out.", "A stack has a gap if r²SCAN gives it over 0.3 eV at its one k-point. The others are averaged in, and the mean is unsound if they are the majority.", "By our own rule, a cell is partly crystallised if its cations' strongest Bragg peak is over half a perfect crystal's. Glassy ones have 0.15 to 0.4 of it, and some lie between.", "The hybrid's gaps of these glasses can miss those of real films by about 2 eV either way. Silica's is 9.9 eV against a measured 8.9 (Afanas'ev and Stesmans, 2000)."], "against_photoemission": "This very pair wasn't compared. In the check's Y₂O₃ on Si, the insulator's conduction edge over the channel's valence edge is 0.13 eV below the median of 2 series of measurements (whose values span 0.4 eV), and the barrier for holes is 0.14 eV below the median of 2 series of measurements (whose values span 0.8 eV). This design may miss by another amount.", "this_stack": {"electron_barrier_ev": 2.034, "hole_barrier_ev": 2.881, "r2scan_gap_at_one_k_point_ev": 1.262}, "mean_of_all_stacks": {"electron_barrier_ev": 1.788, "hole_barrier_ev": 3.127, "percent_with_a_gap": 100.0}, "partly_crystallised": false, "strongest_bragg_peak_of_the_cations": 0.39, "mean_atom_of_the_channel_faces": {"bonds_to_insulator_anions": 2.0, "bonds_to_insulator_cations": 0.0, "bonds_along_the_face": 0.0, "share_with_under_four_bonds": 0.0}, "largest_force_left_ev_angstrom": 0.109, "quench_ps": 13.8, "structure_from_learned_potential": {"lattice_angstrom": [[10.88, 0.0, 0.0], [0.0, 10.88, 0.0], [0.0, 0.0, 29.971]], "sites_fractional": [["Si", 0.9894, 0.9775, 0.4586], ["Si", 0.2562, 0.2848, 0.4546], ["Si", 0.9831, 0.5216, 0.4515], ["Si", 0.205, 0.7129, 0.4593], ["Si", 0.5176, 0.0162, 0.4506], ["Si", 0.7238, 0.2214, 0.4492], ["Si", 0.4928, 0.4688, 0.4605], ["Si", 0.7709, 0.7789, 0.4572], ["Si", 0.1135, 0.385, 0.409], ["Si", 0.3658, 0.1295, 0.4112], ["Si", 0.1224, 0.8669, 0.4106], ["Si", 0.3733, 0.6187, 0.4177], ["Si", 0.6188, 0.3694, 0.4073], ["Si", 0.8804, 0.1186, 0.4107], ["Si", 0.6277, 0.8759, 0.4083], ["Si", 0.8648, 0.6396, 0.4054], ["Si", 0.9991, 0.2488, 0.3643], ["Si", 0.2476, 0.9976, 0.3652], ["Si", 0.9995, 0.7523, 0.3615], ["Si", 0.2503, 0.5034, 0.3651], ["Si", 0.4941, 0.2463, 0.3626], ["Si", 0.753, 0.9997, 0.3629], ["Si", 0.4958, 0.7456, 0.3668], ["Si", 0.746, 0.4995, 0.3636], ["Si", 0.125, 0.125, 0.3176], ["Si", 0.375, 0.375, 0.3176], ["Si", 0.125, 0.625, 0.3176], ["Si", 0.375, 0.875, 0.3176], ["Si", 0.625, 0.125, 0.3176], ["Si", 0.875, 0.375, 0.3176], ["Si", 0.625, 0.625, 0.3176], ["Si", 0.875, 0.875, 0.3176], ["Si", 0.0, 0.0, 0.2723], ["Si", 0.25, 0.25, 0.2723], ["Si", 0.0, 0.5, 0.2723], ["Si", 0.25, 0.75, 0.2723], ["Si", 0.5, 0.0, 0.2723], ["Si", 0.75, 0.25, 0.2723], ["Si", 0.5, 0.5, 0.2723], ["Si", 0.75, 0.75, 0.2723], ["Si", 0.125, 0.375, 0.2269], ["Si", 0.375, 0.125, 0.2269], ["Si", 0.125, 0.875, 0.2269], ["Si", 0.375, 0.625, 0.2269], ["Si", 0.625, 0.375, 0.2269], ["Si", 0.875, 0.125, 0.2269], ["Si", 0.625, 0.875, 0.2269], ["Si", 0.875, 0.625, 0.2269], ["Si", 0.0, 0.25, 0.1815], ["Si", 0.25, 0.0, 0.1815], ["Si", 0.0, 0.75, 0.1815], ["Si", 0.25, 0.5, 0.1815], ["Si", 0.5, 0.25, 0.1815], ["Si", 0.75, 0.0, 0.1815], ["Si", 0.5, 0.75, 0.1815], ["Si", 0.75, 0.5, 0.1815], ["Si", 0.125, 0.125, 0.1361], ["Si", 0.375, 0.375, 0.1361], ["Si", 0.125, 0.625, 0.1361], ["Si", 0.375, 0.875, 0.1361], ["Si", 0.625, 0.125, 0.1361], ["Si", 0.875, 0.375, 0.1361], ["Si", 0.625, 0.625, 0.1361], ["Si", 0.875, 0.875, 0.1361], ["Si", 1.0, 0.9993, 0.0879], ["Si", 0.2518, 0.2492, 0.0895], ["Si", 0.0, 0.499, 0.0921], ["Si", 0.2451, 0.7534, 0.0894], ["Si", 0.5066, 0.994, 0.0908], ["Si", 0.7514, 0.2493, 0.0911], ["Si", 0.4995, 0.5, 0.0885], ["Si", 0.7494, 0.7502, 0.0878], ["Si", 0.1229, 0.378, 0.0456], ["Si", 0.3833, 0.1197, 0.047], ["Si", 0.1196, 0.8726, 0.0393], ["Si", 0.371, 0.6295, 0.044], ["Si", 0.6262, 0.3676, 0.0443], ["Si", 0.8765, 0.1308, 0.0432], ["Si", 0.6246, 0.8736, 0.0393], ["Si", 0.8762, 0.6169, 0.0451], ["Si", 0.9844, 0.2768, 0.9974], ["Si", 0.275, 0.9861, 0.0005], ["Si", 0.011, 0.7155, 0.9952], ["Si", 0.2289, 0.518, 0.0], ["Si", 0.5209, 0.2231, 0.9986], ["Si", 0.7349, 0.026, 0.9971], ["Si", 0.4702, 0.7688, 0.9944], ["Si", 0.7696, 0.4732, 0.9998], ["O", 0.9558, 0.5511, 0.7359], ["Zr", 0.0646, 0.1535, 0.5605], ["O", 0.134, 0.878, 0.9114], ["O", 0.1274, 0.4937, 0.8019], ["O", 0.8122, 0.13, 0.7569], ["O", 0.5473, 0.2175, 0.6589], ["O", 0.7185, 0.0405, 0.6806], ["O", 0.8775, 0.4961, 0.4879], ["O", 0.5164, 0.1486, 0.7432], ["O", 0.768, 0.2714, 0.4974], ["O", 0.8743, 0.8077, 0.7838], ["O", 0.4931, 0.9327, 0.8879], ["O", 0.4994, 0.7416, 0.7979], ["Y", 0.4924, 0.484, 0.927], ["O", 0.2394, 0.0735, 0.9579], ["Zr", 0.8136, 0.2023, 0.8176], ["O", 0.0894, 0.3139, 0.587], ["O", 0.468, 0.9457, 0.4948], ["Y", 0.552, 0.4246, 0.625], ["O", 0.7173, 0.7264, 0.5047], ["O", 0.287, 0.4445, 0.9582], ["Zr", 0.6344, 0.445, 0.8242], ["O", 0.1928, 0.3732, 0.8799], ["O", 0.5085, 0.6963, 0.9495], ["Y", 0.1462, 0.6895, 0.8967], ["Y", 0.3953, 0.2976, 0.7128], ["Y", 0.4468, 0.1055, 0.6084], ["O", 0.4892, 0.3735, 0.8613], ["O", 0.739, 0.5812, 0.7932], ["O", 0.8787, 0.3775, 0.9826], ["O", 0.2399, 0.5194, 0.5719], ["Y", 0.3204, 0.4598, 0.8272], ["Y", 0.0058, 0.0363, 0.9176], ["O", 0.6472, 0.1414, 0.8403], ["Y", 0.3474, 0.8052, 0.6419], ["O", 0.0489, 0.2293, 0.9512], ["O", 0.22, 0.7705, 0.5099], ["Zr", 0.2551, 0.2575, 0.9255], ["O", 0.5614, 0.4376, 0.6967], ["Y", 0.0995, 0.6444, 0.5578], ["O", 0.1761, 0.7577, 0.8269], ["Y", 0.1604, 0.1398, 0.8015], ["O", 0.885, 0.8122, 0.6741], ["Y", 0.2982, 0.9841, 0.8893], ["O", 0.3221, 0.0091, 0.8138], ["O", 0.3299, 0.0136, 0.6631], ["Zr", 0.1478, 0.0719, 0.6815], ["Y", 0.4654, 0.6111, 0.7261], ["O", 0.1368, 0.1208, 0.8741], ["Y", 0.2634, 0.8495, 0.7709], ["O", 0.6471, 0.6291, 0.5907], ["Y", 0.2853, 0.9609, 0.5242], ["O", 0.1111, 0.742, 0.7302], ["O", 0.7302, 0.3921, 0.5817], ["Y", 0.0105, 0.4028, 0.8536], ["O", 0.3729, 0.3747, 0.4762], ["O", 0.342, 0.606, 0.8825], ["O", 0.6674, 0.9137, 0.7556], ["O", 0.1308, 0.6238, 0.9781], ["Y", 0.9159, 0.4017, 0.6205], ["O", 0.8034, 0.9866, 0.9506], ["O", 0.6188, 0.1204, 0.4672], ["O", 0.4548, 0.2893, 0.9569], ["Zr", 0.6896, 0.7633, 0.7914], ["Y", 0.5349, 0.9586, 0.7068], ["O", 0.3043, 0.2766, 0.7861], ["Y", 0.8588, 0.0071, 0.6256], ["O", 0.0636, 0.0211, 0.5036], ["O", 0.0706, 0.4828, 0.6636], ["O", 0.5109, 0.2775, 0.5663], ["O", 0.0962, 0.6088, 0.4753], ["O", 0.3947, 0.895, 0.578], ["Y", 0.5982, 0.8531, 0.5616], ["O", 0.8741, 0.0728, 0.8629], ["O", 0.9196, 0.5665, 0.5708], ["Zr", 0.0088, 0.6678, 0.682], ["O", 0.9382, 0.7347, 0.9486], ["Y", 0.0993, 0.4012, 0.7376], ["O", 0.6238, 0.1214, 0.9792], ["O", 0.3889, 0.8061, 0.7151], ["O", 0.368, 0.8774, 0.98], ["O", 0.0016, 0.2711, 0.7968], ["Zr", 0.6903, 0.2117, 0.711], ["Y", 0.4946, 0.7397, 0.8713], ["Zr", 0.7213, 0.7282, 0.6463], ["O", 0.4831, 0.4846, 0.7834], ["O", 0.5586, 0.8429, 0.6418], ["O", 0.776, 0.8445, 0.5957], ["O", 0.8347, 0.5772, 0.6577], ["Y", 0.8632, 0.9515, 0.7331], ["O", 0.2849, 0.4792, 0.7135], ["Y", 0.0154, 0.6715, 0.7938], ["O", 0.5797, 0.5013, 0.5025], ["Zr", 0.6922, 0.2203, 0.5544], ["O", 0.3665, 0.1728, 0.8857], ["O", 0.6283, 0.0531, 0.5737], ["Zr", 0.7498, 0.551, 0.5378], ["Zr", 0.252, 0.5074, 0.6433], ["O", 0.3521, 0.3556, 0.6302], ["O", 0.9679, 0.0629, 0.684], ["O", 0.7069, 0.5266, 0.9548], ["Y", 0.6847, 0.9971, 0.8883], ["O", 0.2758, 0.1294, 0.5657], ["O", 0.8794, 0.8787, 0.4718], ["Y", 0.3034, 0.3332, 0.5545], ["O", 0.7082, 0.8045, 0.8617], ["O", 0.6193, 0.5752, 0.8754], ["Y", 0.7579, 0.4992, 0.7236], ["O", 0.1517, 0.6979, 0.6305], ["O", 0.1888, 0.2374, 0.7018], ["Y", 0.4608, 0.167, 0.8194], ["O", 0.1456, 0.0025, 0.745], ["O", 0.182, 0.2515, 0.4998], ["O", 0.8054, 0.3283, 0.6792], ["O", 0.8721, 0.1702, 0.5784], ["O", 0.9716, 0.6022, 0.8673], ["O", 0.6992, 0.3324, 0.7707], ["O", 0.805, 0.3677, 0.8521], ["Y", 0.7978, 0.6495, 0.9026], ["O", 0.6566, 0.6826, 0.7127], ["O", 0.0739, 0.0302, 0.6082], ["O", 0.4076, 0.6083, 0.6476]]}, "structure_after_r2scan": {"lattice_angstrom": [[10.88, 0.0, 0.0], [0.0, 10.88, 0.0], [0.0, 0.0, 29.971]], "sites_fractional": [["Si", 0.9901, 0.9775, 0.4582], ["Si", 0.2562, 0.2859, 0.4549], ["Si", 0.9852, 0.5239, 0.4516], ["Si", 0.2064, 0.7151, 0.4592], ["Si", 0.5195, 0.0188, 0.4512], ["Si", 0.7252, 0.2225, 0.4492], ["Si", 0.4928, 0.4695, 0.4605], ["Si", 0.7716, 0.7814, 0.4574], ["Si", 0.114, 0.3854, 0.4093], ["Si", 0.3662, 0.1309, 0.412], ["Si", 0.1225, 0.8674, 0.4103], ["Si", 0.3741, 0.6201, 0.4181], ["Si", 0.6197, 0.3705, 0.4076], ["Si", 0.8813, 0.1196, 0.4109], ["Si", 0.6278, 0.8779, 0.4087], ["Si", 0.865, 0.6405, 0.406], ["Si", 0.9999, 0.2492, 0.3641], ["Si", 0.2487, 0.9985, 0.3652], ["Si", 0.999, 0.7521, 0.3613], ["Si", 0.2507, 0.5039, 0.3651], ["Si", 0.4951, 0.247, 0.3627], ["Si", 0.7539, 0.0003, 0.3629], ["Si", 0.4966, 0.7467, 0.3666], ["Si", 0.7468, 0.5003, 0.3636], ["Si", 0.125, 0.125, 0.3176], ["Si", 0.375, 0.375, 0.3176], ["Si", 0.125, 0.625, 0.3176], ["Si", 0.375, 0.875, 0.3176], ["Si", 0.625, 0.125, 0.3176], ["Si", 0.875, 0.375, 0.3176], ["Si", 0.625, 0.625, 0.3176], ["Si", 0.875, 0.875, 0.3176], ["Si", 0.0, 0.0, 0.2723], ["Si", 0.25, 0.25, 0.2723], ["Si", 0.0, 0.5, 0.2723], ["Si", 0.25, 0.75, 0.2723], ["Si", 0.5, 0.0, 0.2723], ["Si", 0.75, 0.25, 0.2723], ["Si", 0.5, 0.5, 0.2723], ["Si", 0.75, 0.75, 0.2723], ["Si", 0.125, 0.375, 0.2269], ["Si", 0.375, 0.125, 0.2269], ["Si", 0.125, 0.875, 0.2269], ["Si", 0.375, 0.625, 0.2269], ["Si", 0.625, 0.375, 0.2269], ["Si", 0.875, 0.125, 0.2269], ["Si", 0.625, 0.875, 0.2269], ["Si", 0.875, 0.625, 0.2269], ["Si", 0.0, 0.25, 0.1815], ["Si", 0.25, 0.0, 0.1815], ["Si", 0.0, 0.75, 0.1815], ["Si", 0.25, 0.5, 0.1815], ["Si", 0.5, 0.25, 0.1815], ["Si", 0.75, 0.0, 0.1815], ["Si", 0.5, 0.75, 0.1815], ["Si", 0.75, 0.5, 0.1815], ["Si", 0.125, 0.125, 0.1361], ["Si", 0.375, 0.375, 0.1361], ["Si", 0.125, 0.625, 0.1361], ["Si", 0.375, 0.875, 0.1361], ["Si", 0.625, 0.125, 0.1361], ["Si", 0.875, 0.375, 0.1361], ["Si", 0.625, 0.625, 0.1361], ["Si", 0.875, 0.875, 0.1361], ["Si", 0.0007, 0.9983, 0.0882], ["Si", 0.2521, 0.2488, 0.0899], ["Si", 0.0001, 0.4986, 0.0922], ["Si", 0.2457, 0.7528, 0.0892], ["Si", 0.5068, 0.9939, 0.0907], ["Si", 0.7519, 0.249, 0.0912], ["Si", 0.4998, 0.5, 0.089], ["Si", 0.7497, 0.75, 0.0881], ["Si", 0.1239, 0.3767, 0.046], ["Si", 0.3822, 0.1201, 0.0473], ["Si", 0.1197, 0.8723, 0.0389], ["Si", 0.3722, 0.6283, 0.044], ["Si", 0.6258, 0.3685, 0.0449], ["Si", 0.8775, 0.1294, 0.0436], ["Si", 0.6262, 0.8734, 0.0392], ["Si", 0.8754, 0.6166, 0.0453], ["Si", 0.9856, 0.275, 0.9983], ["Si", 0.2764, 0.9852, 0.0005], ["Si", 0.0111, 0.7145, 0.9957], ["Si", 0.2287, 0.5174, 0.0004], ["Si", 0.5205, 0.2239, 0.9996], ["Si", 0.7352, 0.0274, 0.9973], ["Si", 0.4722, 0.768, 0.9949], ["Si", 0.771, 0.4714, 0.0003], ["O", 0.9582, 0.5519, 0.736], ["Zr", 0.067, 0.1563, 0.5598], ["O", 0.1367, 0.8755, 0.9116], ["O", 0.1302, 0.4943, 0.8021], ["O", 0.8146, 0.1294, 0.7562], ["O", 0.5493, 0.2211, 0.6587], ["O", 0.7196, 0.0416, 0.68], ["O", 0.8814, 0.4969, 0.4887], ["O", 0.5187, 0.1492, 0.7428], ["O", 0.7715, 0.2734, 0.4971], ["O", 0.877, 0.8087, 0.7841], ["O", 0.4939, 0.9324, 0.8865], ["O", 0.5033, 0.7398, 0.7975], ["Y", 0.4941, 0.484, 0.927], ["O", 0.2409, 0.0714, 0.9575], ["Zr", 0.8147, 0.2021, 0.8167], ["O", 0.0921, 0.3149, 0.5876], ["O", 0.4716, 0.9473, 0.4956], ["Y", 0.5537, 0.428, 0.6245], ["O", 0.7181, 0.7283, 0.5051], ["O", 0.286, 0.4446, 0.9582], ["Zr", 0.6366, 0.444, 0.8241], ["O", 0.194, 0.3706, 0.8799], ["O", 0.5115, 0.6964, 0.9497], ["Y", 0.1496, 0.6873, 0.8962], ["Y", 0.3981, 0.2983, 0.7117], ["Y", 0.4495, 0.1077, 0.6083], ["O", 0.4916, 0.3725, 0.8613], ["O", 0.7431, 0.5797, 0.7934], ["O", 0.88, 0.3757, 0.9834], ["O", 0.241, 0.5202, 0.5722], ["Y", 0.3232, 0.4585, 0.8273], ["Y", 0.0072, 0.0343, 0.9171], ["O", 0.6484, 0.1408, 0.8397], ["Y", 0.351, 0.8065, 0.642], ["O", 0.0504, 0.2264, 0.9522], ["O", 0.2231, 0.7727, 0.51], ["Zr", 0.2565, 0.2568, 0.9263], ["O", 0.564, 0.4402, 0.6964], ["Y", 0.102, 0.6465, 0.5578], ["O", 0.179, 0.7569, 0.8267], ["Y", 0.1609, 0.1407, 0.8005], ["O", 0.8872, 0.8128, 0.6741], ["Y", 0.2981, 0.984, 0.8878], ["O", 0.322, 0.0105, 0.8126], ["O", 0.3328, 0.0158, 0.6635], ["Zr", 0.1489, 0.0739, 0.6805], ["Y", 0.4675, 0.6112, 0.7261], ["O", 0.1361, 0.1171, 0.8731], ["Y", 0.2611, 0.851, 0.7698], ["O", 0.6505, 0.6302, 0.5911], ["Y", 0.2885, 0.9629, 0.524], ["O", 0.111, 0.7427, 0.7301], ["O", 0.7316, 0.3942, 0.5815], ["Y", 0.0125, 0.402, 0.8532], ["O", 0.3731, 0.3758, 0.4766], ["O", 0.3455, 0.6046, 0.8829], ["O", 0.671, 0.9144, 0.7555], ["O", 0.1298, 0.6228, 0.9788], ["Y", 0.9178, 0.4025, 0.6202], ["O", 0.8023, 0.9899, 0.9503], ["O", 0.6204, 0.1225, 0.4685], ["O", 0.4543, 0.2897, 0.9576], ["Zr", 0.6925, 0.7619, 0.7902], ["Y", 0.5376, 0.959, 0.7072], ["O", 0.306, 0.2775, 0.7862], ["Y", 0.8589, 0.011, 0.625], ["O", 0.0651, 0.0226, 0.5031], ["O", 0.0731, 0.4827, 0.6638], ["O", 0.5124, 0.2792, 0.5664], ["O", 0.0977, 0.6113, 0.4753], ["O", 0.3965, 0.8989, 0.5785], ["Y", 0.5999, 0.8549, 0.5619], ["O", 0.8754, 0.0724, 0.8621], ["O", 0.9218, 0.5691, 0.5711], ["Zr", 0.0102, 0.6676, 0.6816], ["O", 0.9375, 0.734, 0.9492], ["Y", 0.1027, 0.4024, 0.7373], ["O", 0.6239, 0.1233, 0.9807], ["O", 0.3907, 0.8068, 0.7152], ["O", 0.3703, 0.8766, 0.9808], ["O", 0.0032, 0.2726, 0.7963], ["Zr", 0.6927, 0.2125, 0.7106], ["Y", 0.4978, 0.7384, 0.8706], ["Zr", 0.7245, 0.7295, 0.6462], ["O", 0.486, 0.4845, 0.7834], ["O", 0.5607, 0.8435, 0.6421], ["O", 0.7773, 0.8464, 0.5961], ["O", 0.8371, 0.578, 0.6579], ["Y", 0.8675, 0.9517, 0.7327], ["O", 0.288, 0.4803, 0.7134], ["Y", 0.0162, 0.671, 0.7939], ["O", 0.5792, 0.502, 0.5029], ["Zr", 0.694, 0.222, 0.5537], ["O", 0.3662, 0.1726, 0.8856], ["O", 0.6318, 0.0552, 0.5744], ["Zr", 0.7523, 0.5524, 0.5376], ["Zr", 0.2537, 0.5095, 0.6432], ["O", 0.3538, 0.357, 0.6306], ["O", 0.9693, 0.0648, 0.683], ["O", 0.7084, 0.5238, 0.9551], ["Y", 0.6864, 0.9955, 0.8869], ["O", 0.2792, 0.1314, 0.5656], ["O", 0.8802, 0.88, 0.4727], ["Y", 0.3062, 0.3349, 0.5546], ["O", 0.7084, 0.8018, 0.8613], ["O", 0.6208, 0.5728, 0.8758], ["Y", 0.7609, 0.4995, 0.7234], ["O", 0.1546, 0.698, 0.6309], ["O", 0.1906, 0.2378, 0.7022], ["Y", 0.4614, 0.1665, 0.819], ["O", 0.143, 0.0038, 0.7443], ["O", 0.1823, 0.2542, 0.5005], ["O", 0.8088, 0.3291, 0.6792], ["O", 0.8738, 0.1742, 0.5782], ["O", 0.9744, 0.6012, 0.8678], ["O", 0.7022, 0.3326, 0.7702], ["O", 0.8069, 0.3664, 0.852], ["Y", 0.7988, 0.6476, 0.9026], ["O", 0.6602, 0.6839, 0.7135], ["O", 0.0768, 0.0328, 0.6076], ["O", 0.4102, 0.6096, 0.6478]]}, "definitions": "The barrier for holes is the channel's valence edge less the insulator's, and that for electrons is the insulator's conduction edge less the channel's. By our own rule, the glass's valence edge passes over one filled level for every 20 anions, which in oxides usually puts it 0.2 to 0.7 eV under the highest, and with nitrogen can put it further. Its conduction edge passes over up to as many empty levels that are spread over fewer than ten atoms.", "run_times": ["r²SCAN and HSE06 on the channel's crystal in our DFT code (8 atoms): 26 s on 16 vCPUs (Intel Xeon).", "melt, quench and vibrations of the glass with PET-MAD, 6 runs (98 atoms): 1,967 to 2,085 s each on 4 vCPUs (AMD EPYC).", "r²SCAN relaxation of the glass in our DFT code, 6 runs (98 atoms): 103 to 769 s each on 16 vCPUs (AMD EPYC, Intel Xeon).", "levels of the glass in our DFT code, once with HSE06 and twice with dielectric-dependent PBE0, 6 runs (98 atoms): 238 to 758 s each on 16 vCPUs (AMD EPYC, Intel Xeon).", "melt and quench of the insulator on the channel with PET-MAD, 10 runs (210 atoms): 757 to 1,905 s each on 16 vCPUs (AMD EPYC, Intel Xeon).", "r²SCAN relaxation of the stack in our DFT code, 10 runs (210 atoms): 91 to 333 s each on 16 vCPUs (AMD EPYC, Intel Xeon)."]}